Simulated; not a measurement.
{"formula": "CaY2ZrO6", "space_group": "R3", "property": "surface energy and band edges", "of": {"face": "(1 0 -1 7)", "terminations": ["O, with CaO at 0.50 Å and YZrO at 1.38 Å beneath it as cut", "O, with Y at 0.43 Å, O at 0.53 Å and O at 1.27 Å beneath it as cut"]}, "method": {"name": "r²SCAN on a slab", "program": "dft"}, "notes": ["The cut isn't flat, but goes round some atoms.", "The cut breaks 9.8 Y–O (2.27 to 2.37 Å), 8.4 Ca–O (2.29 to 2.46 Å) and 1.4 Zr–O (2.17 Å) bonds per nm², for the two new faces together.", "The slab's two sides differ, so its energy and stress are their means, and any pair of numbers is in the order of the terminations.", "The slab is bare and stoichiometric. A learned potential (PET-OMat) chose its cut.", "The remaining notes are on the crystal's structure and ground state.", "The gap in r²SCAN is typically 20 to 30% too narrow, by our tests."], "caution": "Some of these results are doubtful; see the notes after them.", "values": {"mean_surface_energy_J_per_m2": null, "ionisation_energy_eV": null, "electron_affinity_eV": null}, "structure": {"cell": {"a": 5.707, "c": 14.949}, "sites": [["Ca", "3a", 0, 0, 0], ["Y", "3a", 0, 0, 0.2188], ["Y", "3a", 0, 0, 0.7207], ["Zr", "3a", 0, 0, 0.5086], ["O", "9b", 0.01, 0.3697, 0.7807], ["O", "9b", 0.0586, 0.6748, 0.2741]], "relaxed_in": "r²SCAN", "starting_structure": "a calculated one from the Alexandria database", "slab": {"atoms": 90, "thickness_A": 17.6, "surface_cell": {"a": 5.71, "b": 12.88, "gamma": 102.8}}}, "ground_state": {"method": "r²SCAN", "program": "dft", "energy_above_hull_meV_per_atom": 43, "magnetic_order": "none"}, "notes_on_the_results": {"notes": ["As cut, the slab has an electric field inside, from a polar cut or from charge that passes between its sides, and it wasn't relaxed. Another termination of this face needn't have one. Such a field tilts a slab's levels, and makes its energy depend on its thickness. So its figures are unreliable, and none is given as a value."], "on_the_method": {"known_error": "None applies, since it gives no value."}}, "run_times": {"this_property": ["The learned potential PET-OMat, first guess at the structure, which DFT may not use (10 atoms): 9 s on 4 vCPUs (AMD EPYC).", "The learned potential PET-OMat, screening and relaxations of candidate slabs, 6 runs (at most 128 atoms): from 69 s (1 face) to 8.4 min (14 faces) on 16 vCPUs, summing to 18 min.", "r²SCAN single point, 17 runs: from 23 s (40 atoms, 12 k-points, cell with vacuum) to 4.7 min (90 atoms, 50 k-points, cell with vacuum) on 16 vCPUs, summing to 23 min.", "r²SCAN single point, 6 runs (10 atoms): from 16 s (80 k-points) to 23 s (108 k-points) on 4 vCPUs (Intel Xeon), summing to 2.0 min.", "r²SCAN relaxation in a fixed cell, 2 runs (6 k-points, cell with vacuum): 35 s (40 atoms, 6 steps) and 44 s (60 atoms, 7 steps) on 16 vCPUs (Intel Xeon).", "r²SCAN single point with band energies (60 atoms, 12 k-points, bands at 29 k-points, cell with vacuum): 41 s on 16 vCPUs (AMD EPYC).", "r²SCAN single point with band energies, 2 runs (10 atoms, bands at 1 k-point): 8 s (50 k-points) and 9 s (4×4×4 k-mesh) on 4 vCPUs (Intel Xeon).", "HSE06 single point with band energies (10 atoms, 50 k-points, bands at 6 k-points): 23 s on 16 vCPUs (Intel Xeon).", "HSE06 single point (40 atoms, 6 k-points, cell with vacuum): 38 s on 16 vCPUs (AMD EPYC).", "Together these used 12 vCPU-hours.", "These runs were for 7 cuts of its faces together."]}}